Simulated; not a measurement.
{"formula": "CaCuP", "space_group": "P6_3/mmc", "property": "point defect", "of": {"defect": "La on Ca's site"}, "method": {"name": "r²SCAN supercell at one k-point, searched from several starting structures in PBEsol, corrected for its size, and set against HSE06's band edges", "program": "VASP 6.6.1, with our DFT code for the band edges and the permittivity, and pydefect 0.10.1 for the correction", "known_error": "Twenty donors' levels were 0.15 eV from measured ones on average, but the seven deeper than 0.1 eV were 0.4 off and the worst 1.4; formation energies were 0.5 eV off for Schottky and Frenkel pairs, nearly all in halides, and a like calculation of neutral oxygen vacancies was 0.8 eV off; those tests had no host whose gap r²SCAN closes."}, "notes": ["Charges from +1 to −3 were calculated, in a supercell of 48 atoms whose images lie 10.5 Å apart. There, at one mean-value k-point, away from Γ, VASP relaxed 16 defect structures with PBEsol, and then, with r²SCAN, the best at each charge that the defect held. A relaxation stops, often at its first step in the second functional, once it is predicted to gain under 4 meV more in the first or 8 meV in the second, and that gain is counted. One that runs out of steps may have up to 50 meV left. The size correction (after Kumagai and Oba) uses a static permittivity of 16.1 to 19.3 by axis, from our DFT code's perturbation theory with r²SCAN. That functional gives this crystal next to no gap, so the permittivity is a rough one, from a coarse k-mesh that avoids the points of high symmetry, and with the response to a field in HSE06."], "caution": "Some of these results are doubtful; see the notes after them.", "structure": {"cell": {"a": 4.01, "c": 7.895}, "sites": [["Ca", "2a", 0, 0, 0], ["Cu", "2c", "1/3", "2/3", 0.25], ["P", "2d", "1/3", "2/3", 0.75]], "relaxed_in": "r²SCAN", "starting_structure": "a calculated one from the Materials Project"}, "values": {"host_band_gap_eV": 0.41, "stable_charges": [1, 0], "transition_levels": [{"charges": "+1/0", "above_valence_band_eV": 0.24, "below_conduction_band_eV": 0.17, "kind": "probably a shallow donor"}], "formation_energy_with_fermi_level_at_valence_band_top_eV": {"+1": 0.57, "0": 0.81}, "formation_energy_with_fermi_level_in_mid_gap_eV": 0.78, "growth_for_these_energies": {"favours_the_defect": "most", "chemical_potentials_from_elements_at_0_K_eV": {"La": -1.39, "Ca": -0.73}, "in_equilibrium_with": ["elemental Cu", "solid LaP from the Materials Project"]}, "unpaired_electrons": {"+1": 0, "0": 1}}, "ground_state": {"method": "r²SCAN", "program": "our DFT code", "energy_above_hull_meV_per_atom": 0, "magnetic_order": "none"}, "notes_on_the_results": {"notes": ["Aligned by the mean electrostatic potential, HSE06's valence-band top lies 0.32 eV below r²SCAN's, and its conduction-band bottom 0.12 eV above r²SCAN's, whose bands overlap by 0.03 eV with the supercell's settings. Since its bands meet or nearly do, r²SCAN's edges needn't be the same states as HSE06's, so whatever rests on them is rough. Unless it is said below, a deep level stays put while those edges move, so its depth changes by that edge's shift.", "At a charge of 0 the electron has a wide orbital made of the band's own states, so that electron's energy is counted from the conduction-band bottom, and moves with it from r²SCAN to HSE06.", "At a charge of +1, it has 6 P at 3.04 Å, 6 Cu at 3.06 Å and 8 Ca at 3.96 to 4.04 Å, where Ca had 6 Cu at 3.04 Å, 6 P at 3.04 Å and 8 Ca at 3.95 to 4.01 Å. At a charge of 0, with one unpaired electron, it has 6 P at 3.05 Å, 6 Cu at 3.06 Å and 8 Ca at 3.97 to 4.03 Å, where Ca had 6 Cu at 3.04 Å, 6 P at 3.04 Å and 8 Ca at 3.95 to 4.01 Å.", "The following capture's numbers are only for information, and aren't settled, since a carrier has a wide orbital, which so small a cell confines. At a charge of 0 the defect can capture a hole from the valence-band top, which frees 0.24 eV. The atoms then move, by 0.8 amu^½ Å in mass-weighted distance, and give 0.09 eV to phonons, so the emission peaks at 0.15 eV. Of that relaxation, 0.07 eV is the correction for the cell's size, mostly for the ions' polarisation beyond it. The motion and its forces are only those within the cell. They relax too little within the cell for the phonons' energy to be told from noise, but by a classical estimate the band is 0.16 eV wide at half its height at 300 K. As it came, that energy is 23 meV, for a Huang–Rhys factor of 3.9, which is only for information. The two states' parabolas cross 0.06 eV up, which is the classical barrier to capture without light. Any error in HSE06's gap passes into these energies.", "Where La has a partly filled d or f shell, its levels are less sure, since r²SCAN misplaces such a shell. At a charge of −1 the extra electrons spread widely from each of the search's usual starting structures that settled in PBEsol, whose conduction band lies too low. So four distorted starting structures were relaxed again at a k-point where that band lies 0.12 eV higher. None gave a settled structure with those electrons localised in the gap. A DX centre isn't ruled out.", "With the Fermi level at the valence-band top, the formation energy is 1.23 eV at a charge of −1, 1.92 eV at −2 and 2.83 eV at −3. By these runs those charges are never stable, and in a larger cell the defect may not keep them.", "The level (+1/0) is probably shallow, since nearly all of its depth is the correction for the cell's size. Only the nearest neighbours are listed, so longer bonds may be left out.", "The remaining notes are on the crystal's structure and ground state.", "The ground state's bands, in r²SCAN, touch or overlap only slightly, and that functional can close a real gap."]}, "run_times": {"this_property": ["Our DFT code, r²SCAN single point (6 atoms, 108 k-points): 5 s on 4 vCPUs (AMD EPYC).", "Our DFT code, HSE06 single point with band energies (6 atoms, 196 k-points, bands at 2 k-points): 32 s on 16 vCPUs (AMD EPYC).", "Our DFT code, r²SCAN single point with band energies (6 atoms, 196 k-points, bands at 4 k-points): 7 s on 4 vCPUs (AMD EPYC).", "Our DFT code, r²SCAN DFPT permittivity and Born charges with their ground state (6 atoms, 108 k-points): 2.4 min on 4 vCPUs (AMD EPYC).", "Our DFT code, HSE06 DFPT permittivity and Born charges with their ground state (6 atoms, 108 k-points): 12 min on 16 vCPUs (AMD EPYC).", "Our DFT code, r²SCAN DFPT Γ-point phonons with their ground state (6 atoms, 108 k-points): 7.9 min on 4 vCPUs (AMD EPYC).", "pydefect, finite-size charge corrections, 20 runs: 2 to 3 s each on 4 vCPUs, summing to 45 s.", "Its runs, timed or not, include those on the perfect crystal, and any on an element, but not those behind its hull of competing phases."]}}